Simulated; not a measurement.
{"formula": "Ta3Rh2Pt3", "space_group": "Immm", "property": "relaxed structure and formation energy", "method": {"name": "r²SCAN", "program": "dft", "known_error": "On alloys and other crystals with few anions or none in our tests, it missed measured formation enthalpies by 0.05 eV per atom and volumes by 1.5% on average. Its competing phases and elements may have used any of our builds. Put on one zero, their energies agreed within 0.13 meV per atom in nine of ten, but about one magnetic run in fifty ended in another state."}, "notes": ["A learned potential took the relaxation's first steps, and DFT finished it. No distortion of lower symmetry was looked for, except any that an order of spins or orbitals brings, so the crystal may be unstable against one.", "The values with spin–orbit coupling rest on a further run, with no atom moved. All the others leave it out.", "The hull is built from a list of measured and predicted phases of these elements, in the same method. Most of those were relaxed by a learned potential and then loosely by DFT, which in a few left the potential's cell as it was.", "In our tests the cohesive energies of 22 transition metals missed by 0.4 eV per atom on average, and a compound carries its elements' errors in proportion.", "The states at the Fermi level are averaged over about 0.1 eV.", "A label such as Ta1 counts that element's sites, in the structure's order.", "The formation energy is relative to bcc Ta, fcc Rh and fcc Pt.", "Our list of phases has no other structure of this formula, so none was compared."], "values": {"formation_energy_eV_per_atom": -0.665, "energy_above_hull_meV_per_atom": 53, "cohesive_energy_eV_per_atom": 7.14, "band_gap_eV": 0.0, "states_at_fermi_level_per_eV_per_atom": 0.6, "unenhanced_sommerfeld_coefficient_mJ_per_K2_per_mol_of_atoms": 1.42, "density_g_per_cm3": 17.75, "volume_Å3_per_atom": 15.6, "magnetic_order": "none", "formation_energy_with_spin_orbit_eV_per_atom": -0.661, "band_gap_with_spin_orbit_eV": 0.0, "states_at_fermi_level_with_spin_orbit_per_eV_per_atom": 0.62, "dimensions_of_bonding": 3, "is_polar": false, "nearest_neighbours_Å": {"Ta–Rh": 2.66, "Pt–Pt": 2.77, "Ta–Pt": 2.77}, "neighbours": {"Ta1": "8 Pt (4 at 2.77 and 4 at 2.81 Å) and 4 Ta at 2.92 Å [cuboctahedron]", "Ta2": "4 Rh (2 at 2.66 and 2 at 2.70 Å), 6 Pt (4 at 2.82 and 2 at 2.93 Å) and 2 Ta at 2.92 Å [cuboctahedron]", "Rh": "4 Ta (2 at 2.66 and 2 at 2.70 Å), 4 Pt (2 at 2.81 and 2 at 2.85 Å) and 4 Rh at 2.82 Å [cuboctahedron]", "Pt1": "4 Pt at 2.77 Å and 8 Ta (4 at 2.81 and 4 at 2.93 Å) [cuboctahedron]", "Pt2": "2 Pt at 2.77 Å, 6 Ta (2 at 2.77 and 4 at 2.82 Å) and 4 Rh (2 at 2.81 and 2 at 2.85 Å) [cuboctahedron]"}, "lowest_mixture_of_other_formulas": [{"formula": "TaPt2", "space_group": "Cmcm", "share_of_atoms": 0.422, "formation_energy_eV_per_atom": -0.817, "structure_is_from": "the Materials Project"}, {"formula": "TaRh2", "space_group": "I4_1/amd", "share_of_atoms": 0.328, "formation_energy_eV_per_atom": -0.633, "structure_is_from": "our own calculations"}, {"formula": "Ta4RhPt3", "space_group": "C2/m", "share_of_atoms": 0.25, "formation_energy_eV_per_atom": -0.663, "structure_is_by_analogy": true}], "energy_above_that_mixture_meV_per_atom": 53}, "structure": {"cell": {"a": 3.975, "b": 3.986, "c": 15.749}, "sites": [["Ta", "2a", 0, 0, 0], ["Ta", "4j", 0.5, 0, 0.136], ["Rh", "4i", 0, 0, 0.2517], ["Pt", "2c", 0.5, 0.5, 0], ["Pt", "4j", 0.5, 0, 0.3774]], "relaxed_in": "r²SCAN", "before_relaxation": {"source": "a calculated one from the Alexandria database", "space_group": "Immm", "cell": {"a": 4.006, "b": 4.017, "c": 15.845}, "sites": [["Ta", "2a", 0, 0, 0], ["Ta", "4j", 0.5, 0, 0.1352], ["Rh", "4i", 0, 0, 0.2518], ["Pt", "2c", 0.5, 0.5, 0], ["Pt", "4j", 0.5, 0, 0.3777]]}}, "notes_on_the_results": {"notes": ["No lower state came from starting with parallel or opposed spins."]}, "run_times": {"relaxation_and_ground_state": ["The learned potential PET-MAD, first guess at the structure, which DFT may not use (8 atoms): 12 s on 4 vCPUs (AMD EPYC).", "r²SCAN single point, 10 runs (8 atoms): from 5 s (320 k-points, light settings) to 22 s (800 k-points) on 4 vCPUs (AMD EPYC), summing to 1.8 min.", "r²SCAN single point, 4 runs (16 atoms, spin-polarised, light settings): from 11 s (160 k-points) to 17 s (200 k-points) on 16 vCPUs (AMD EPYC), summing to 58 s.", "r²SCAN relaxation, 2 runs (8 atoms): 11 s (320 k-points, 6 steps) and 11 s (800 k-points, 4 steps) on 16 vCPUs.", "r²SCAN single point with band energies (8 atoms, 392 k-points, bands at 296 k-points): 11 s on 16 vCPUs (AMD EPYC).", "r²SCAN single point with density of states (8 atoms, 144 k-points, 1,152-point k-mesh for the density of states): 11 s on 4 vCPUs (AMD EPYC).", "r²SCAN+SOC single point with density of states (8 atoms, 144 k-points, 1,152-point k-mesh for the density of states): 20 s on 16 vCPUs (AMD EPYC).", "Together these used 38 vCPU-minutes."]}}